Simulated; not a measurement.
{"material": "amorphous SiO₂/largely crystalline HfO₂ with an oxide layer of 75% Sc and 25% Zr", "family": "dipole layers between amorphous silica and largely crystalline hafnia", "design": {"dopant": "Sc", "codopant": "Zr", "share": 25}, "added_cations_1e14_per_cm2": {"Sc": 5.44, "Zr": 1.81}, "method": "Learned potentials made this structure. NEP89 quenched the two films, and PET-MAD relaxed them, and then, with every mass set to 25 u, melted the middle of the stack at 5000 K, held it at 3200 K for 4.5 ps, cooled it to 1400 K in 9 ps and then to 100 K, and relaxed it. r²SCAN at 500 eV (PAW, Γ point, dipole correction) then relaxed it for up to 12 steps, towards 0.12 eV/Å. Atoms tagged 0 stayed where the potentials put them, and those tagged 2 moved as one body. The undoped stacks' and crystalline oxides' values were calculated beforehand in the DFT code, with the same PAW files. A threshold shift is the vacuum step of a blank, which is the same stack with a layer of HfO₂, less this stack's.", "check_against_measurements": "This method missed its check: for six elements, differences between mean shifts were 0.32 V off, where 0.25 was allowed and predicting no change gives 0.44. That supports a large change's direction, and not its size. The other quantities are unchecked. Measured with Sc alone, in other stacks: −0.05 V for a whole film of its oxide, with fixed charge taken out (Adachi et al., ECS Transactions 11(4), 157, 2007). No measured shift was compared for Zr.", "limits": "There is no silicon channel, gate metal or fixed charge, and the layer was put at the interface by hand. The potentials have no explicit long-range electrostatics. PET-MAD's energies favour large dipoles more than r²SCAN's do, so it probably exaggerates differences between layers. The slab's free faces can set its gap. The melt's height is fixed by an assumed volume for each oxide, which the added thickness mostly repeats.", "note": "This is one small glass. Its step scatters from glass to glass by 0.6 to 1.2 V, depending on the layer, so only the mean of many is a prediction. A state's shares are as the DFT code divides it among the atoms, and another division would give other shares.", "zero_of_the_shifts": "The blank only adds HfO₂ to HfO₂, which should shift nothing, yet its vacuum step lies 0.26 ± 0.05 V from that of the stack with no layer, for an unknown cause. So the zero of these shifts is unsure by about that much, and those from the blank were mostly more negative than the measured ones. This layer's mean shift is negative from the blank and positive from the stack with no layer, so the calculation doesn't show which way it moves a threshold.", "threshold_shift_of_all_cells_V": {"mean": -0.124, "standard_error": 0.065, "cells": 127, "mean_from_the_stack_with_no_layer": 0.14}, "r2SCAN": {"vacuum_step_hafnia_less_silica_eV": -0.173, "slab_gap_eV": 4.057, "highest_filled_state_shares": {"O": 0.96, "Si": 0.0, "Hf": 0.04, "Sc": 0.0, "Zr": 0.0}, "lowest_empty_state_shares": {"O": 0.3, "Si": 0.01, "Hf": 0.25, "Sc": 0.4, "Zr": 0.05}, "threshold_shift_V": -1.222, "largest_force_left_eV_per_angstrom": 0.08, "dopants": {"Sc": {"effective_coordination_number": 4.32, "oxygen_bond_angstrom": 2.058, "share_of_its_oxygens_on_Si": 0.25, "share_of_its_oxygens_on_Hf": 0.89}, "Zr": {"effective_coordination_number": 4.68, "oxygen_bond_angstrom": 2.028, "share_of_its_oxygens_on_Si": 0.3, "share_of_its_oxygens_on_Hf": 0.7}}, "Si_O_Si_bridges": 43, "oxygens_on_one_Si": 10, "O_O_bonds": 0}, "structure_from_the_learned_potentials": {"cell_angstrom": [10.5, 10.5, 29.0], "elements": "O O Si O Si O O O O O Si Si O O O O O O O Si O O Si O O O O O Si O O O O Si O Si O Si O O Si O O O Si O O O Si O Si Si Si Si Si O O O O O O O O O Si Si Si Si O Si O Si O O O Hf O O O O O O O Hf Hf O O O O O Hf Hf O O O O O O Hf Hf O O Hf O Hf O O Hf Hf O Hf Hf O O Hf O Hf O O Hf O O O O O O Hf O Hf O O Hf O O O Hf O Hf Hf O O Hf Hf O O O O Sc Sc Sc O O Sc O O Zr Zr O O O O Sc O Sc O", "tags": "111011001000011111000100110010101011101010011011010000000011000001111111212212121112222111212211112111111221122112221222212122221122111211222112111111111111111111111", "positions_angstrom": [[4.143, 3.546, 10.756], [10.313, 3.963, 9.437], [2.013, 0.639, 9.528], [2.556, 7.418, 8.748], [10.255, 2.744, 10.523], [5.944, 1.804, 15.976], [2.048, 0.667, 7.921], [3.734, 3.728, 5.987], [1.635, 9.592, 9.874], [0.396, 8.59, 7.703], [4.088, 7.032, 8.397], [5.14, 9.681, 6.868], [4.251, 5.845, 7.31], [10.4, 3.329, 12.028], [7.052, 10.305, 12.41], [7.673, 3.949, 12.647], [0.088, 7.488, 10.02], [2.196, 4.382, 12.375], [7.866, 5.01, 7.598], [4.957, 4.532, 6.672], [5.914, 10.472, 8.07], [8.134, 0.039, 9.436], [1.022, 4.642, 8.561], [4.654, 8.32, 7.607], [6.12, 1.73, 10.286], [6.204, 9.022, 10.169], [7.579, 8.41, 7.899], [7.849, 2.363, 8.337], [6.663, 2.296, 17.381], [9.134, 9.117, 5.826], [5.784, 1.779, 18.66], [1.551, 3.405, 7.649], [7.22, 4.258, 9.968], [1.189, 8.236, 9.051], [8.228, 8.174, 11.441], [9.59, 7.28, 11.311], [5.426, 8.079, 12.232], [7.139, 3.821, 8.417], [3.708, 6.102, 11.616], [9.204, 5.132, 5.455], [3.044, 4.712, 11.063], [6.347, 9.361, 5.793], [3.873, 10.435, 6.195], [2.168, 4.978, 9.701], [6.827, 8.948, 11.661], [7.524, 7.031, 5.712], [6.405, 5.91, 11.714], [0.896, 1.652, 10.139], [2.306, 0.413, 6.337], [3.455, 1.041, 10.202], [7.704, 5.474, 6.05], [7.001, 9.549, 8.893], [0.225, 5.644, 5.843], [2.143, 3.384, 6.107], [7.676, 8.526, 6.273], [5.615, 3.677, 7.888], [6.231, 4.824, 5.643], [2.024, 1.841, 5.604], [5.053, 6.762, 9.644], [8.804, 2.085, 10.713], [0.423, 7.21, 5.387], [0.58, 5.734, 7.436], [1.295, 9.807, 5.671], [1.266, 4.502, 5.278], [0.193, 8.676, 6.111], [5.137, 6.722, 11.253], [7.624, 4.916, 11.383], [7.654, 1.556, 9.736], [9.014, 5.763, 11.263], [4.625, 1.979, 10.896], [0.328, 10.368, 14.738], [1.141, 3.39, 13.054], [9.222, 6.866, 21.887], [6.536, 3.928, 17.68], [7.472, 9.618, 23.661], [5.725, 8.329, 23.281], [3.167, 1.226, 15.338], [2.226, 4.346, 21.697], [4.479, 8.424, 19.292], [3.976, 1.936, 23.72], [1.89, 6.442, 17.693], [4.888, 6.491, 17.455], [7.138, 8.481, 19.674], [9.228, 3.087, 23.285], [0.474, 0.502, 22.187], [5.73, 4.337, 21.701], [0.478, 1.936, 23.714], [2.654, 3.895, 16.572], [4.027, 0.452, 20.168], [9.476, 3.806, 18.86], [9.223, 8.33, 23.28], [9.365, 0.724, 15.778], [3.969, 9.62, 23.655], [7.473, 7.178, 23.708], [7.826, 4.808, 15.663], [0.161, 0.237, 19.996], [4.512, 5.528, 19.911], [7.621, 0.428, 20.072], [7.474, 5.747, 22.181], [7.743, 8.579, 16.362], [9.167, 9.779, 17.585], [6.34, 7.769, 15.127], [5.821, 10.197, 19.489], [6.163, 9.728, 17.472], [2.187, 0.072, 19.448], [3.971, 7.18, 23.707], [3.974, 4.375, 23.653], [3.334, 7.765, 17.777], [2.17, 2.067, 16.93], [0.47, 9.621, 23.652], [3.972, 5.749, 22.181], [8.412, 5.021, 17.763], [7.214, 5.387, 19.773], [7.478, 1.934, 23.722], [3.974, 0.502, 22.193], [0.476, 4.376, 23.649], [4.407, 8.015, 14.29], [5.728, 9.588, 21.703], [2.225, 6.868, 21.883], [5.728, 3.084, 23.288], [2.227, 1.616, 21.899], [0.208, 1.954, 16.71], [5.724, 6.862, 21.891], [3.352, 0.508, 17.716], [2.221, 9.592, 21.697], [9.226, 4.341, 21.698], [2.227, 3.088, 23.283], [5.727, 1.613, 21.906], [4.738, 0.128, 16.325], [10.124, 5.657, 16.854], [9.225, 1.616, 21.901], [7.476, 0.499, 22.194], [1.709, 8.997, 18.279], [9.612, 8.078, 15.656], [4.441, 6.123, 14.635], [2.223, 8.332, 23.277], [10.44, 7.604, 12.634], [5.952, 6.912, 19.174], [0.473, 5.751, 22.175], [7.478, 4.374, 23.656], [9.218, 9.591, 21.701], [9.01, 9.328, 19.63], [0.635, 8.469, 14.237], [0.474, 7.18, 23.703], [7.392, 6.834, 17.493], [3.805, 8.748, 16.101], [2.645, 9.088, 13.499], [5.987, 5.871, 15.866], [6.726, 0.959, 13.921], [8.815, 3.901, 14.21], [9.789, 7.574, 19.192], [1.703, 7.085, 15.139], [9.956, 2.005, 18.717], [1.596, 1.933, 18.861], [4.68, 1.548, 12.468], [3.16, 0.566, 13.499], [1.397, 5.321, 16.017], [5.014, 10.196, 14.328], [7.698, 10.195, 15.178], [8.219, 1.841, 17.351], [0.499, 4.087, 14.391], [0.196, 7.69, 17.539], [1.772, 1.929, 13.14], [5.676, 3.966, 19.702], [8.52, 1.983, 14.452]]}, "structure_after_r2SCAN": {"cell_angstrom": [10.5, 10.5, 29.0], "elements": "O O Si O Si O O O O O Si Si O O O O O O O Si O O Si O O O O O Si O O O O Si O Si O Si O O Si O O O Si O O O Si O Si Si Si Si Si O O O O O O O O O Si Si Si Si O Si O Si O O O Hf O O O O O O O Hf Hf O O O O O Hf Hf O O O O O O Hf Hf O O Hf O Hf O O Hf Hf O Hf Hf O O Hf O Hf O O Hf O O O O O O Hf O Hf O O Hf O O O Hf O Hf Hf O O Hf Hf O O O O Sc Sc Sc O O Sc O O Zr Zr O O O O Sc O Sc O", "tags": "111011001000011111000100110010101011101010011011010000000011000001111111212212121112222111212211112111111221122112221222212122221122111211222112111111111111111111111", "positions_angstrom": [[4.202, 3.429, 10.696], [10.338, 3.953, 9.462], [2.057, 0.61, 9.523], [2.556, 7.418, 8.748], [10.318, 2.709, 10.527], [6.229, 1.459, 16.032], [2.048, 0.667, 7.921], [3.734, 3.728, 5.987], [1.614, 9.583, 9.881], [0.396, 8.59, 7.703], [4.088, 7.032, 8.397], [5.14, 9.681, 6.868], [4.251, 5.845, 7.31], [10.497, 3.182, 12.071], [7.194, 10.169, 12.408], [7.782, 3.814, 12.666], [0.12, 7.407, 9.981], [2.308, 4.165, 12.35], [7.866, 5.01, 7.598], [4.957, 4.532, 6.672], [5.914, 10.472, 8.07], [8.164, 0.023, 9.397], [1.022, 4.642, 8.561], [4.654, 8.32, 7.607], [6.179, 1.664, 10.303], [6.217, 9.022, 10.172], [7.579, 8.41, 7.899], [7.849, 2.363, 8.337], [6.983, 1.911, 17.432], [9.134, 9.117, 5.826], [6.109, 1.4, 18.716], [1.551, 3.405, 7.649], [7.268, 4.21, 9.973], [1.189, 8.236, 9.051], [8.269, 8.052, 11.324], [9.641, 7.176, 11.282], [5.53, 7.948, 12.208], [7.139, 3.821, 8.417], [3.771, 5.969, 11.61], [9.204, 5.132, 5.455], [3.106, 4.587, 11.033], [6.347, 9.361, 5.793], [3.873, 10.435, 6.195], [2.204, 4.93, 9.696], [6.897, 8.845, 11.629], [7.524, 7.031, 5.712], [6.436, 5.761, 11.726], [0.991, 1.666, 10.13], [2.306, 0.413, 6.337], [3.533, 0.942, 10.114], [7.704, 5.474, 6.05], [7.001, 9.549, 8.893], [0.225, 5.644, 5.843], [2.143, 3.384, 6.107], [7.676, 8.526, 6.273], [5.615, 3.677, 7.888], [6.231, 4.824, 5.643], [2.024, 1.841, 5.604], [5.071, 6.732, 9.635], [8.87, 2.047, 10.685], [0.423, 7.21, 5.387], [0.58, 5.734, 7.436], [1.295, 9.807, 5.671], [1.266, 4.502, 5.278], [0.193, 8.676, 6.111], [5.195, 6.6, 11.239], [7.687, 4.801, 11.42], [7.697, 1.537, 9.727], [9.074, 5.656, 11.294], [4.665, 1.859, 10.886], [0.626, 10.056, 14.766], [1.294, 3.138, 13.046], [9.572, 6.398, 21.897], [6.902, 3.533, 17.727], [7.822, 9.151, 23.671], [6.075, 7.862, 23.291], [3.389, 0.939, 15.386], [2.577, 3.878, 21.708], [4.787, 8.013, 19.292], [4.326, 1.468, 23.73], [2.163, 6.089, 17.685], [5.152, 6.095, 17.459], [7.446, 8.077, 19.639], [9.579, 2.62, 23.296], [0.824, 0.034, 22.197], [6.08, 3.87, 21.711], [0.828, 1.468, 23.724], [2.897, 3.572, 16.596], [4.358, 0.013, 20.178], [9.759, 3.418, 18.82], [9.573, 7.863, 23.29], [9.654, 0.405, 15.806], [4.32, 9.152, 23.665], [7.824, 6.711, 23.718], [8.069, 4.493, 15.667], [0.481, -0.208, 20.005], [4.848, 5.084, 19.917], [7.972, -0.0, 20.076], [7.824, 5.279, 22.191], [7.991, 8.246, 16.379], [9.48, 9.374, 17.593], [6.574, 7.486, 15.121], [6.15, 9.791, 19.506], [6.431, 9.392, 17.462], [2.502, -0.296, 19.466], [4.321, 6.713, 23.717], [4.324, 3.908, 23.663], [3.619, 7.386, 17.786], [2.437, 1.758, 17.012], [0.82, 9.154, 23.662], [4.323, 5.282, 22.191], [8.713, 4.708, 17.796], [7.545, 5.012, 19.77], [7.828, 1.466, 23.732], [4.325, 0.034, 22.203], [0.826, 3.909, 23.659], [4.629, 7.748, 14.302], [6.078, 9.121, 21.713], [2.575, 6.401, 21.893], [6.079, 2.617, 23.298], [2.577, 1.149, 21.909], [0.498, 1.575, 16.776], [6.074, 6.395, 21.901], [3.628, 0.198, 17.752], [2.572, 9.124, 21.707], [9.576, 3.874, 21.708], [2.577, 2.62, 23.293], [6.077, 1.145, 21.916], [4.974, -0.195, 16.345], [10.389, 5.33, 16.825], [9.575, 1.149, 21.912], [7.826, 0.032, 22.204], [2.019, 8.647, 18.278], [9.844, 7.749, 15.616], [4.671, 5.854, 14.621], [2.573, 7.865, 23.287], [10.512, 7.509, 12.586], [6.236, 6.503, 19.179], [0.823, 5.284, 22.186], [7.829, 3.907, 23.666], [9.568, 9.124, 21.711], [9.33, 8.894, 19.644], [0.853, 8.173, 14.217], [0.825, 6.713, 23.713], [7.628, 6.488, 17.459], [4.071, 8.427, 16.135], [2.867, 8.809, 13.514], [6.245, 5.573, 15.837], [7.011, 0.676, 14.051], [9.02, 3.64, 14.177], [10.043, 7.125, 19.12], [1.912, 6.778, 15.124], [10.24, 1.612, 18.79], [1.87, 1.583, 18.942], [4.676, 1.361, 12.422], [3.308, 0.314, 13.544], [1.659, 4.998, 16.01], [5.223, 9.956, 14.337], [7.988, 9.871, 15.186], [8.513, 1.399, 17.396], [0.698, 3.792, 14.419], [0.476, 7.369, 17.49], [1.886, 1.664, 13.123], [6.028, 3.538, 19.726], [8.796, 1.703, 14.498]]}, "run_times": ["melt and quench of 2 cells with the learned potential PET-MAD, 64 runs (165 atoms): 1,986 to 4,777 s each on 4 vCPUs (AMD EPYC, Intel Xeon).", "r²SCAN relaxation, 128 runs (165 atoms): 116 to 967 s each on 16 vCPUs (AMD EPYC, Intel Xeon).", "HSE06 single point, 4 runs (165 atoms): 430 to 681 s each on 16 vCPUs (AMD EPYC)."]}